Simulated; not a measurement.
{"formula": "SiO2", "space_group": "P2_12_12_1", "property": "spin–orbit splittings at the band edges", "method": {"name": "r²SCAN with spin–orbit coupling", "program": "dft", "known_error": "In our tests on 11 semiconductors with no atom heavier than tellurium, r²SCAN's split-off energies were typically 5% under the measured ones (in Carrier and Wei, arXiv:cond-mat/0403409), while its gaps are usually too narrow, and its spin splittings have had only one test against measurement (Sakano et al., arXiv:1205.3005)."}, "notes": ["The bands, and so the gap, were made self-consistent with spin–orbit coupling, with no atom moved.", "The remaining notes are on the crystal's structure and ground state.", "A real form can lie above another if it is made at high pressure or temperature. DFT can also misrank two forms, as r²SCAN puts rutile above anatase, and hcp Co above bcc.", "The gap in r²SCAN is typically 20 to 30% too narrow, by our tests."], "caution": "The crystal's structure or ground state is in some doubt; see the notes after the results.", "structure": {"cell": {"a": 4.929, "b": 8.3, "c": 26.396}, "sites": [["Si", "4a", 0.0096, 0.1856, 0.028], ["Si", "4a", -0.0101, 0.7972, 0.3606], ["Si", "4a", -0.0111, 0.8315, 0.6956], ["Si", "4a", 0.1523, 0.6715, 0.1379], ["Si", "4a", 0.1522, 0.7059, 0.806], ["Si", "4a", 0.1512, 0.8111, 0.0281], ["O", "4a", 0.1185, 0.5138, 0.8044], ["O", "4a", 0.0719, 0.7395, 0.0828], ["O", "4a", 0.1182, 0.4793, 0.1385], ["O", "4a", 0.1163, 0.0033, 0.0287], ["O", "4a", 0.0865, 0.7411, 0.4162], ["O", "4a", 0.0375, 0.2313, 0.515], ["O", "4a", 0.0789, 0.7804, 0.7516], ["O", "4a", 0.0363, 0.2527, 0.3192], ["O", "4a", 0.0364, 0.2842, 0.6505], ["O", "4a", 0.2463, 0.8192, 0.6579], ["O", "4a", 0.2467, 0.786, 0.3228], ["O", "4a", 0.2473, 0.6975, 0.5097]], "relaxed_in": "r²SCAN", "starting_structure": "a measured one from the Crystallography Open Database"}, "values": {"r²SCAN_gap_without_the_coupling_eV": 6.34, "r²SCAN_gap_with_the_coupling_eV": 6.34, "valence_top_at": "Γ", "conduction_bottom_at": "Γ", "valence_spin_splitting_meV": 0, "valence_spin_splitting_coefficient_α_eV_Å": "under 0.05", "conduction_spin_splitting_meV": 0, "conduction_spin_splitting_coefficient_α_eV_Å": "under 0.05"}, "measured": ["Measured on SiO2 (phase not stated): band gap 8.8 eV.", "Measured on SiO2 (amorphous, fused silica): band gap 9.0 eV (298 K).", "Measured on SiO2 (phase not stated): band gap 8.6 eV."], "ground_state": {"method": "r²SCAN", "program": "dft", "energy_above_hull_meV_per_atom": 10, "magnetic_order": "none"}, "notes_on_the_results": {"notes": ["Without the coupling, neither edge is a threefold level that lies clear of the other bands, so no split-off energy is given.", "Spins at the valence edge: the band's two branches lie within 1 meV of each other. Near Γ they have no splitting that is linear in k, or one with a coefficient under 0.05 eV Å. The fit gives about 0.029, which is too small to be resolved here.", "Spins at the conduction edge: the band's two branches lie within 1 meV of each other. Near Γ they have no splitting that is linear in k, or one with a coefficient under 0.05 eV Å.", "The remaining notes are on the crystal's structure and ground state.", "The crystal lies 10 meV per atom above another structure of this formula, a measured one (COD 9005017) in space group P3_221."]}, "run_times": {"this_property": ["r²SCAN+SOC single point with band energies (72 atoms, 15 k-points, with a search for the band edges over many further k-points): 11 min on 16 vCPUs (AMD EPYC)."]}}